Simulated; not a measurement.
{"formula": "Cu2SnSeS2", "space_group": "Cmc2_1", "property": "Seebeck coefficient against doping and temperature", "of": {"carriers": "electrons"}, "method": {"name": "Boltzmann equation at a constant relaxation time, on HSE06's bands with spin–orbit coupling, as our own script fitted them to its levels and r²SCAN's", "program": "The DFT code and BoltzTraP2 26.3.1", "known_error": "In our tests on five undoped semimetals at 300 K, it had the wrong sign in two, and missed the measured coefficients by 8 to 79 μV/K, while it gave another, Fe₂VAl, a false gap of about 1 eV. In later tests with the DFT code on ScAs and WSi₂, whose bands overlap by over 1 eV, it had the right signs, and missed their small coefficients by up to 7 μV/K. In our tests on 16 doped crystals with gaps under 1 eV in r²SCAN, it missed 66 measured coefficients by 20 μV/K in the median, and nine in ten by under 70."}, "notes": ["BoltzTraP2 interpolated the bands from 139 k-points that symmetry leaves distinct, and misses further points near the edges by about 5 meV.", "Each mass is that of one parabolic band with as many electrons and the same conductivity or Seebeck coefficient. Those are of the electrons alone, and count the undoped crystal's own among them.", "The values without an axis are for grains of all orientations side by side.", "While one sign of carrier conducts, the coefficient depends on how the relaxation time changes with energy, and not on its length. The second set of values has scattering in proportion to the density of states, which in doped crystals missed measurements by more, nearly always falling short, and sometimes had the wrong sign.", "Doping only moves the Fermi level in the static crystal's bands, which is crude at 10²¹ per cm³. Phonon drag and polarons are left out, and whether the crystal can be so doped or so heated isn't calculated.", "The remaining notes are on the crystal's structure and ground state.", "r²SCAN puts Cu's and Ag's filled d levels too high, so such a compound's gap is typically 0.6 to 1.1 eV too narrow, and can close."], "caution": "Some of these results are doubtful; see the notes after them.", "values": {"net_doping_per_cm3": [1e+18, 1e+19, 1e+20, 1e+21], "seebeck_coefficient_microvolt_per_K": {"300 K": [-222, -77, -37, null], "600 K": [-318, -150, -85, null], "900 K": [-306, -224, -135, null]}, "seebeck_coefficient_with_scattering_by_density_of_states_microvolt_per_K": {"300 K": [-167, -31, 27, null], "600 K": [-249, -80, 19, null], "900 K": [-279, -129, -3, null]}, "seebeck_coefficient_by_axis_microvolt_per_K": {"a": {"300 K": [-226, -79, -33, null], "600 K": [-322, -150, -81, null], "900 K": [-334, -224, -133, null]}, "b": {"300 K": [-221, -75, -33, null], "600 K": [-314, -145, -81, null], "900 K": [-284, -218, -132, null]}, "c": {"300 K": [-219, -78, -42, null], "600 K": [-319, -153, -91, null], "900 K": [-304, -230, -139, null]}}, "conductivity_over_relaxation_time_1e18_per_ohm_m_s": {"300 K": [0.22, 1.8, 10, null], "600 K": [0.18, 1.6, 9.4, null], "900 K": [0.22, 1.3, 7.9, null]}, "conductivity_over_relaxation_time_by_axis_1e18_per_ohm_m_s": {"a": {"300 K": [0.17, 1.5, 8.2, null], "600 K": [0.15, 1.3, 7.6, null], "900 K": [0.18, 1.1, 6.5, null]}, "b": {"300 K": [0.23, 1.8, 9.6, null], "600 K": [0.19, 1.6, 8.9, null], "900 K": [0.22, 1.3, 7.5, null]}, "c": {"300 K": [0.25, 2.0, 13, null], "600 K": [0.21, 1.8, 12, null], "900 K": [0.25, 1.5, 9.6, null]}}, "undoped_seebeck_coefficient_microvolt_per_K": {"600 K": -346, "900 K": -228}, "undoped_seebeck_coefficient_with_scattering_by_density_of_states_microvolt_per_K": {"600 K": -496, "900 K": -324}, "undoped_seebeck_coefficient_by_axis_microvolt_per_K": {"a": {"600 K": -438, "900 K": -305}, "b": {"600 K": -271, "900 K": -185}, "c": {"600 K": -356, "900 K": -218}}, "undoped_conductivity_over_relaxation_time_1e18_per_ohm_m_s": {"600 K": 0.011, "900 K": 0.14}, "undoped_conductivity_over_relaxation_time_by_axis_1e18_per_ohm_m_s": {"a": {"600 K": 0.0083, "900 K": 0.11}, "b": {"600 K": 0.012, "900 K": 0.15}, "c": {"600 K": 0.012, "900 K": 0.16}}, "undoped_carriers_of_each_sign_per_cm3": {"600 K": 4.9e+16, "900 K": 8e+17}, "fermi_level_above_the_conduction_band_bottom_eV": {"300 K": [0.01, 0.12, 0.4, null], "600 K": [-0.06, 0.1, 0.36, null], "900 K": [-0.13, 0.04, 0.3, null]}, "conductivity_mass_in_electron_masses": {"300 K": [0.13, 0.16, 0.28, null], "600 K": [0.15, 0.18, 0.3, null], "900 K": [0.2, 0.22, 0.36, null]}, "seebeck_mass_in_electron_masses": {"300 K": [0.12, 0.12, 0.27, null], "600 K": [0.13, 0.14, 0.32, null], "900 K": [0.17, 0.19, 0.38, null]}, "highest_power_factor_over_relaxation_time_1e10_W_per_m_K2_s": {"300 K": 4.9, "600 K": 17, "900 K": 28}, "doping_at_that_power_factor_per_cm3": {"300 K": 2e+20, "600 K": 3e+20, "900 K": 5e+20}, "seebeck_coefficient_at_that_power_factor_microvolt_per_K": {"300 K": -52, "600 K": -90, "900 K": -109}, "with_a_coefficient_of_at_least_100_microvolt_per_K": {"highest_power_factor_over_relaxation_time_1e10_W_per_m_K2_s": {"300 K": 1.2, "600 K": 3.9}, "doping_at_that_power_factor_per_cm3": {"300 K": 3e+18, "600 K": 3e+19}, "seebeck_coefficient_at_that_power_factor_microvolt_per_K": {"300 K": -141, "600 K": -101}}, "gap_of_these_bands_eV": 0.6}, "structure": {"cell": {"a": 11.633, "b": 6.73, "c": 6.45}, "sites": [["Cu", "8b", 0.1802, 0.1549, 0], ["Sn", "4a", 0, 0.3101, 0.4665], ["Se", "4a", 0, 0.3096, 0.8744], ["S", "8b", 0.1775, 0.1559, 0.3555]], "relaxed_in": "r²SCAN", "starting_structure": "a calculated one from the Alexandria database"}, "ground_state": {"method": "r²SCAN", "program": "dft", "energy_above_hull_meV_per_atom": 31, "magnetic_order": "none"}, "notes_on_the_results": {"notes": ["The bands are r²SCAN's, corrected by a fit to HSE06's own levels at 62 k-points. Near the edges the fit misses a point that is left out of it by about 18 meV, on average.", "The bands have a gap of 0.60 eV, against a gap of 0.02 eV in r²SCAN with spin–orbit coupling.", "Within 0.3 eV of their bottom, the conduction bands have minima at Γ (one valley). Near the valence band's top the fit misses one of HSE06's own levels by 59 meV.", "If the real crystal has a gap, even HSE06 may leave it too narrow or closed, since the structure was relaxed without one, which can move the bonds that set it.", "The undoped crystal's own electrons and holes change the coefficient by 10 μV/K or more up to 10¹⁸ per cm³ at 900 K, and the second set's often at heavier doping and lower temperature too. Those values hang on the gap, and on giving electrons and holes the same relaxation time.", "The undoped values hang on the gap, and the coefficient above all on the assumption that electrons and holes have the same relaxation time. At 600 K they hold only for a perfect crystal, since a real one's defects can outnumber so few carriers. At 300 K the gap is too wide for the sums to give them.", "A null Seebeck coefficient at one doping is where the Fermi level would lie over 0.5 eV beyond the gap, which wasn't calculated.", "The highest power factor is sought among the dopings of 10¹⁷ to 10²¹ per cm³ that give the coefficient the carriers' own sign, and leave the Fermi level within 0.5 eV of the gap. At 300, 600 and 900 K it is still rising at one of those limits. At 300 and 600 K its coefficient is under 100 μV/K in size, so the carriers' own conduction of heat would leave a poor thermoelectric."]}, "run_times": {"this_property": ["r²SCAN+SOC single point with band energies, 7 runs (12 atoms, 192 k-points): from 50 s (bands at 32 k-points) to 77 s (bands at 52 k-points) on 16 vCPUs (AMD EPYC), summing to 7.2 min.", "Gaussian-process model of a hybrid's correction to the bands, 5 runs: 1 to 3 s each on 4 vCPUs (AMD EPYC), summing to 11 s.", "HSE06+SOC single point with band energies, 8 runs (12 atoms, 3×3×3 k-mesh, light settings): from 2.0 min to 3.8 min (both of those: bands at 6 k-points) on 32 vCPUs (AMD EPYC), summing to 21 min.", "BoltzTraP2, band interpolation and Boltzmann transport (12 atoms, 14 bands, 139 irreducible k-points): 13 s on 4 vCPUs (AMD EPYC).", "BoltzTraP2, band interpolation and search for valleys (12 atoms, 14 bands, 139 irreducible k-points): 8 s on 4 vCPUs (AMD EPYC).", "Together these used 13 vCPU-hours."]}}